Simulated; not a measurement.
{"material": "amorphous SiO₂/largely crystalline HfO₂ with an oxide layer of 75% Ti and 25% Ce", "family": "dipole layers between amorphous silica and largely crystalline hafnia", "design": {"dopant": "Ti", "codopant": "Ce", "share": 25}, "added_cations_1e14_per_cm2": {"Ce": 1.81, "Ti": 5.44}, "method": "Learned potentials made this structure. NEP89 quenched the two films, and PET-MAD relaxed them, and then, with every mass set to 25 u, melted the middle of the stack at 5000 K, held it at 3200 K for 4.5 ps, cooled it to 1400 K in 9 ps and then to 100 K, and relaxed it. r²SCAN at 500 eV (PAW, Γ point, dipole correction) then relaxed it for up to 12 steps, towards 0.12 eV/Å. Atoms tagged 0 stayed where the potentials put them, and those tagged 2 moved as one body. The undoped stacks' and crystalline oxides' values were calculated beforehand in the DFT code, with the same PAW files. A threshold shift is the vacuum step of a blank, which is the same stack with a layer of HfO₂, less this stack's.", "check_against_measurements": "This method missed its check: for six elements, differences between mean shifts were 0.32 V off, where 0.25 was allowed and predicting no change gives 0.44. That supports a large change's direction, and not its size. The other quantities are unchecked. No measured shift was compared for Ce. Measured with Ti alone, in other stacks: about +0.25 V for 1 nm of its oxide (Maeng et al., Applied Physics Letters 96, 082905, 2010).", "limits": "There is no silicon channel, gate metal or fixed charge, and the layer was put at the interface by hand. The potentials have no explicit long-range electrostatics. PET-MAD's energies favour large dipoles more than r²SCAN's do, so it probably exaggerates differences between layers. The slab's free faces can set its gap. The melt's height is fixed by an assumed volume for each oxide, which the added thickness mostly repeats.", "note": "This is one small glass. Its step scatters from glass to glass by 0.6 to 1.2 V, depending on the layer, so only the mean of many is a prediction. A state's shares are as the DFT code divides it among the atoms, and another division would give other shares.", "zero_of_the_shifts": "The blank only adds HfO₂ to HfO₂, which should shift nothing, yet its vacuum step lies 0.26 ± 0.05 V from that of the stack with no layer, for an unknown cause. So the zero of these shifts is unsure by about that much, and those from the blank were mostly more negative than the measured ones.", "threshold_shift_of_all_cells_V": {"mean": -0.278, "standard_error": 0.061, "cells": 122, "mean_from_the_stack_with_no_layer": -0.015}, "r2SCAN": {"vacuum_step_hafnia_less_silica_eV": -0.599, "slab_gap_eV": 0.561, "highest_filled_state_shares": {"O": 0.96, "Si": 0.0, "Hf": 0.04, "Ce": 0.0, "Ti": 0.0}, "lowest_empty_state_shares": {"O": 0.03, "Si": 0.0, "Hf": 0.0, "Ce": 0.97, "Ti": 0.0}, "threshold_shift_V": -0.149, "largest_force_left_eV_per_angstrom": 0.044, "dopants": {"Ce": {"effective_coordination_number": 5.14, "oxygen_bond_angstrom": 2.254, "share_of_its_oxygens_on_Si": 0.17, "share_of_its_oxygens_on_Hf": 0.58}, "Ti": {"effective_coordination_number": 4.33, "oxygen_bond_angstrom": 1.873, "share_of_its_oxygens_on_Si": 0.35, "share_of_its_oxygens_on_Hf": 0.48}}, "Si_O_Si_bridges": 42, "oxygens_on_one_Si": 12, "O_O_bonds": 0}, "structure_from_the_learned_potentials": {"cell_angstrom": [10.5, 10.5, 29.0], "elements": "O Si Si O Si Si O O O O O O O O Si Si O Si O O Si O Si O O O O O O O O O Si Si Si Si O Si O O O O O O O O O Si Si Si O O Si O Si Si Si O O Si O Si O O O O O O O O Si O O O O Hf O Hf Hf O O Hf O O Hf O O O O O O O O O Hf O O O O Hf Hf O Hf Hf Hf O O Hf O Hf O O Hf Hf Hf O Hf O Hf Hf O Hf O O O O O O O O O O O O Hf O O Hf O O Hf Hf O O O O O Ce O Ti O O O O O Ti Ti O O O Ti O Ti Ti O O Ce O", "tags": "001111010100100111101010100001111000001110011111100001000101111000001001212112212111211222221112121212211222212222211212111111122121111222211212111111111111111111111111", "positions_angstrom": [[3.792, 8.636, 7.67], [7.759, 6.128, 5.937], [9.78, 0.96, 9.389], [5.746, 9.35, 12.271], [10.48, 8.721, 8.905], [1.628, 10.23, 10.837], [2.529, 9.743, 5.741], [3.951, 5.061, 9.834], [0.84, 8.974, 7.544], [9.719, 7.321, 9.004], [9.82, 1.981, 8.072], [0.315, 0.647, 6.052], [0.934, 8.873, 10.226], [5.934, 2.507, 5.646], [5.158, 8.145, 8.411], [5.727, 0.524, 11.995], [8.972, 3.531, 11.585], [3.168, 1.262, 9.062], [3.482, 4.002, 12.161], [5.305, 6.587, 8.029], [0.394, 1.614, 14.297], [7.894, 6.068, 7.548], [6.372, 5.935, 12.73], [7.062, 10.428, 5.601], [6.778, 3.023, 9.76], [6.581, 5.103, 5.489], [7.075, 1.338, 7.799], [5.059, 8.904, 5.363], [7.426, 7.683, 5.528], [5.399, 8.318, 9.966], [3.279, 8.262, 11.424], [5.908, 0.726, 10.412], [7.729, 4.019, 10.661], [0.003, 4.905, 6.076], [1.467, 10.311, 6.825], [2.9, 5.617, 5.87], [6.392, 8.9, 7.668], [5.436, 4.038, 5.954], [5.957, 5.202, 14.081], [5.081, 6.792, 12.237], [8.703, 1.11, 10.615], [0.161, 3.307, 5.922], [8.515, 2.015, 5.75], [6.71, 4.874, 11.572], [1.736, 10.109, 12.445], [0.677, 0.948, 10.244], [2.948, 2.674, 9.804], [8.709, 0.693, 12.204], [6.108, 1.666, 9.078], [7.073, 1.446, 6.18], [10.377, 5.223, 7.675], [4.625, 1.343, 8.378], [3.629, 8.592, 6.034], [8.596, 5.054, 9.751], [6.535, 8.962, 6.03], [9.963, 1.967, 6.452], [4.356, 5.309, 8.294], [1.354, 4.524, 10.662], [9.2, 5.596, 5.355], [2.907, 4.063, 10.618], [3.075, 0.086, 10.175], [4.865, 8.18, 11.46], [9.442, 9.966, 8.851], [1.372, 5.433, 5.402], [4.016, 4.548, 5.283], [2.956, 5.472, 7.495], [5.168, 4.098, 7.569], [2.117, 0.875, 7.899], [7.316, 2.983, 15.395], [3.246, 7.139, 5.462], [9.157, 5.873, 8.527], [9.87, 1.452, 13.035], [4.292, 7.474, 23.717], [5.868, 10.475, 14.813], [0.794, 10.288, 23.672], [7.362, 7.542, 16.845], [4.227, 9.085, 20.132], [0.794, 3.668, 22.182], [4.294, 8.92, 22.195], [1.71, 6.511, 18.675], [6.046, 5.083, 21.701], [2.611, 4.873, 19.545], [8.592, 7.88, 14.998], [3.314, 8.963, 14.278], [4.293, 3.668, 22.185], [4.174, 3.491, 15.189], [10.306, 2.662, 15.333], [6.046, 10.333, 21.711], [0.793, 5.034, 23.657], [7.791, 10.288, 23.672], [7.796, 5.035, 23.657], [2.544, 5.082, 21.701], [6.012, 8.936, 17.485], [0.254, 5.599, 16.239], [2.686, 10.235, 19.526], [7.791, 2.23, 23.713], [9.153, 5.186, 13.893], [7.791, 7.475, 23.716], [1.068, 8.161, 16.76], [6.043, 6.33, 23.287], [7.226, 9.131, 13.982], [4.292, 2.228, 23.715], [0.794, 8.922, 22.198], [2.129, 6.163, 16.568], [10.148, 9.101, 15.655], [2.544, 2.554, 21.9], [9.544, 7.807, 21.906], [7.793, 8.921, 22.196], [9.542, 10.334, 21.716], [9.348, 4.291, 15.908], [6.043, 7.807, 21.904], [2.543, 10.334, 21.713], [9.543, 6.329, 23.287], [9.542, 1.087, 23.296], [2.543, 6.33, 23.287], [0.955, 9.186, 19.828], [9.488, 4.581, 19.485], [0.793, 2.23, 23.712], [0.171, 7.836, 18.569], [6.043, 1.083, 23.294], [4.233, 6.182, 19.636], [4.683, 7.85, 18.608], [2.665, 5.733, 14.547], [9.257, 3.73, 17.769], [0.842, 3.958, 20.036], [8.333, 10.392, 15.405], [7.644, 4.006, 20.04], [9.542, 2.555, 21.902], [4.297, 10.286, 23.669], [6.091, 7.982, 15.214], [4.294, 5.034, 23.658], [4.281, 3.699, 19.963], [7.528, 5.53, 16.239], [9.081, 8.583, 17.432], [4.476, 9.25, 15.996], [9.544, 5.082, 21.7], [6.042, 2.555, 21.901], [7.792, 3.669, 22.183], [2.544, 7.808, 21.905], [5.91, 1.295, 17.128], [5.89, 4.884, 19.421], [2.543, 1.085, 23.295], [6.471, 6.667, 18.522], [0.793, 7.474, 23.716], [1.033, 4.147, 13.278], [3.89, 7.277, 16.779], [5.562, 4.129, 17.51], [2.083, 7.537, 12.993], [3.512, 0.626, 15.611], [2.995, 0.36, 13.859], [3.442, 9.493, 17.821], [4.359, 0.973, 12.719], [7.127, 1.051, 12.7], [2.698, 4.418, 17.527], [1.974, 2.018, 13.895], [2.856, 3.97, 13.866], [6.955, 1.137, 15.751], [8.741, 9.62, 12.604], [0.364, 7.904, 14.15], [0.688, 0.167, 14.99], [0.008, 4.59, 11.943], [9.388, 6.473, 19.126], [6.148, 4.367, 15.704], [9.309, 6.841, 13.451], [7.516, 7.129, 12.817], [0.001, 6.482, 12.044], [3.896, 2.412, 17.219], [2.784, 1.541, 18.776]]}, "structure_after_r2SCAN": {"cell_angstrom": [10.5, 10.5, 29.0], "elements": "O Si Si O Si Si O O O O O O O O Si Si O Si O O Si O Si O O O O O O O O O Si Si Si Si O Si O O O O O O O O O Si Si Si O O Si O Si Si Si O O Si O Si O O O O O O O O Si O O O O Hf O Hf Hf O O Hf O O Hf O O O O O O O O O Hf O O O O Hf Hf O Hf Hf Hf O O Hf O Hf O O Hf Hf Hf O Hf O Hf Hf O Hf O O O O O O O O O O O O Hf O O Hf O O Hf Hf O O O O O Ce O Ti O O O O O Ti Ti O O O Ti O Ti Ti O O Ce O", "tags": "001111010100100111101010100001111000001110011111100001000101111000001001212112212111211222221112121212211222212222211212111111122121111222211212111111111111111111111111", "positions_angstrom": [[3.792, 8.636, 7.67], [7.759, 6.128, 5.937], [9.709, 0.953, 9.369], [5.54, 9.379, 12.251], [10.443, 8.732, 8.879], [1.555, 10.273, 10.81], [2.529, 9.743, 5.741], [3.902, 5.081, 9.824], [0.84, 8.974, 7.544], [9.694, 7.328, 8.995], [9.82, 1.981, 8.072], [0.315, 0.647, 6.052], [0.858, 8.911, 10.22], [5.934, 2.507, 5.646], [5.158, 8.145, 8.411], [5.6, 0.547, 11.976], [8.815, 3.498, 11.598], [3.158, 1.284, 9.051], [3.325, 4.027, 12.117], [5.305, 6.587, 8.029], [0.193, 1.579, 14.253], [7.894, 6.068, 7.548], [6.192, 5.944, 12.609], [7.062, 10.428, 5.601], [6.738, 3.042, 9.706], [6.581, 5.103, 5.489], [7.075, 1.338, 7.799], [5.059, 8.904, 5.363], [7.426, 7.683, 5.528], [5.341, 8.34, 9.966], [3.121, 8.289, 11.335], [5.851, 0.753, 10.408], [7.654, 4.04, 10.618], [0.003, 4.905, 6.076], [1.467, 10.311, 6.825], [2.9, 5.617, 5.87], [6.392, 8.9, 7.668], [5.436, 4.038, 5.954], [5.783, 5.115, 13.898], [4.882, 6.806, 12.182], [8.596, 1.054, 10.565], [0.161, 3.307, 5.922], [8.515, 2.015, 5.75], [6.594, 4.972, 11.39], [1.619, 10.149, 12.419], [0.599, 0.976, 10.228], [2.9, 2.704, 9.754], [8.578, 0.609, 12.148], [6.095, 1.665, 9.067], [7.073, 1.446, 6.18], [10.377, 5.223, 7.675], [4.625, 1.343, 8.378], [3.629, 8.592, 6.034], [8.653, 5.022, 9.762], [6.535, 8.962, 6.03], [9.963, 1.967, 6.452], [4.356, 5.309, 8.294], [1.256, 4.566, 10.558], [9.2, 5.596, 5.355], [2.807, 4.098, 10.557], [3.019, 0.13, 10.186], [4.706, 8.201, 11.417], [9.401, 9.968, 8.789], [1.372, 5.433, 5.402], [4.016, 4.548, 5.283], [2.956, 5.472, 7.495], [5.168, 4.098, 7.569], [2.117, 0.875, 7.899], [7.012, 2.913, 15.275], [3.246, 7.139, 5.462], [9.157, 5.873, 8.527], [9.758, 1.356, 12.943], [3.932, 7.346, 23.552], [5.653, 10.457, 14.745], [0.435, 10.16, 23.508], [7.101, 7.445, 16.769], [3.858, 8.971, 19.979], [0.434, 3.54, 22.018], [3.935, 8.792, 22.03], [1.388, 6.401, 18.558], [5.686, 4.955, 21.536], [2.261, 4.765, 19.411], [8.393, 7.828, 14.916], [3.132, 8.99, 14.181], [3.933, 3.539, 22.02], [3.969, 3.485, 15.099], [10.029, 2.678, 15.175], [5.686, 10.205, 21.546], [0.433, 4.906, 23.493], [7.432, 10.159, 23.507], [7.436, 4.906, 23.493], [2.184, 4.954, 21.537], [5.737, 8.837, 17.418], [-0.041, 5.553, 16.123], [2.327, 10.119, 19.378], [7.431, 2.102, 23.548], [8.951, 5.209, 13.758], [7.431, 7.346, 23.551], [0.774, 8.069, 16.694], [5.683, 6.202, 23.123], [7.031, 9.111, 13.925], [3.932, 2.1, 23.551], [0.434, 8.793, 22.033], [1.84, 6.107, 16.466], [9.896, 9.077, 15.61], [2.185, 2.425, 21.735], [9.184, 7.679, 21.741], [7.434, 8.793, 22.032], [9.183, 10.206, 21.551], [9.036, 4.27, 15.78], [5.683, 7.679, 21.74], [2.183, 10.206, 21.548], [9.183, 6.2, 23.123], [9.182, 0.958, 23.132], [2.183, 6.201, 23.123], [0.608, 9.062, 19.692], [9.137, 4.424, 19.328], [0.434, 2.102, 23.547], [-0.173, 7.702, 18.462], [5.683, 0.954, 23.13], [3.895, 6.065, 19.504], [4.372, 7.736, 18.491], [2.408, 5.74, 14.428], [8.934, 3.593, 17.598], [0.499, 3.832, 19.868], [8.101, 10.336, 15.355], [7.292, 3.871, 19.875], [9.183, 2.427, 21.737], [3.938, 10.158, 23.504], [5.876, 7.947, 15.126], [3.935, 4.905, 23.493], [3.937, 3.564, 19.754], [7.233, 5.468, 16.106], [8.79, 8.524, 17.352], [4.259, 9.218, 15.938], [9.184, 4.954, 21.535], [5.682, 2.426, 21.736], [7.432, 3.541, 22.018], [2.184, 7.68, 21.74], [5.653, 1.219, 17.09], [5.558, 4.786, 19.301], [2.184, 0.956, 23.13], [6.152, 6.555, 18.407], [0.434, 7.346, 23.552], [0.847, 4.111, 13.142], [3.608, 7.203, 16.647], [5.285, 4.038, 17.377], [1.874, 7.617, 12.905], [3.339, 0.626, 15.556], [2.887, 0.416, 13.798], [3.147, 9.414, 17.681], [4.248, 1.071, 12.673], [7.018, 0.984, 12.694], [2.398, 4.334, 17.372], [1.782, 2.002, 13.89], [2.648, 3.982, 13.794], [6.721, 1.087, 15.721], [8.581, 9.533, 12.543], [0.177, 7.941, 14.062], [0.438, 0.171, 15.025], [-0.141, 4.607, 11.813], [9.025, 6.303, 18.896], [5.836, 4.283, 15.547], [9.122, 6.862, 13.341], [7.318, 7.145, 12.727], [-0.118, 6.501, 11.972], [3.656, 2.369, 17.204], [2.45, 1.438, 18.635]]}, "run_times": ["melt and quench of 2 cells with the learned potential PET-MAD, 64 runs (168 atoms): 2,931 to 5,860 s each on 4 vCPUs (AMD EPYC).", "r²SCAN relaxation, 128 runs (168 atoms): 215 to 11,271 s each on 16 vCPUs (AMD EPYC, Intel Xeon).", "HSE06 single point, 4 runs (168 atoms): 455 to 694 s each on 16 vCPUs (AMD EPYC)."]}